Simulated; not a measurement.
{"formula": "Y5Ga3", "space_group": "P4/ncc", "property": "surface energy and work function", "of": {"face": "(0 0 1)", "termination": "Ga, with 4 Y at 1.41 Å beneath it as cut"}, "method": {"name": "r²SCAN on a slab", "program": "dft", "known_error": "In our r²SCAN tests on four faces of Fe and Ni, work functions were 0.25 to 1.0 eV too low, and Fe's mean surface energy matched measurement; other magnets' are untested."}, "notes": ["The slab was started in the crystal's magnetic order, and no other was tried at the face.", "The surface stress is rough: in our test on one face of a metal, it went from 0.8 to 1.9 N/m with the mesh and the thickness.", "The cut parts a slightly buckled plane of atoms, and a face that ends in the whole plane can have very different values.", "The cut breaks 20.5 Y–Y (3.42 to 3.93 Å) and 17.1 Y–Ga (3.16 to 3.80 Å) bonds per nm², for the two new faces together.", "The slab is bare and stoichiometric. A learned potential (PET-OMat) chose its cut and starting positions, from which r²SCAN relaxed it. A reconstruction may have been missed, and no other thickness was tried."], "caution": "The crystal's structure or ground state is in some doubt; see the notes after the results.", "structure": {"origin_choice": 2, "cell": {"a": 7.644, "c": 14.175}, "sites": [["Y", "4c", 0.25, 0.25, 0.2363], ["Y", "16g", 0.0878, 0.5726, 0.3961], ["Ga", "4c", 0.25, 0.25, 0.0044], ["Ga", "8f", 0.1282, 0.8718, 0.25]], "relaxed_in": "r²SCAN", "starting_structure": "a measured one from the Crystallography Open Database", "slab": {"atoms": 32, "thickness_A": 14.2, "surface_cell": {"a": 7.64, "b": 7.64, "gamma": 90.0}}}, "values": {"surface_energy_J_per_m2": 1.12, "work_function_eV": 3.84, "tensile_surface_stress_averaged_over_directions_N_per_m": -0.1, "outer_atoms_move_out_from_slab_middle_A": {"Ga": -0.48}}, "ground_state": {"method": "r²SCAN", "program": "dft", "energy_above_hull_meV_per_atom": 10, "magnetic_order": "ferromagnetic", "kind_of_order_is_decided_in_this_method": false}, "notes_on_the_results": {"notes": ["Another cut of this face gives 1.12 J/m².", "The remaining notes are on the crystal's structure and ground state.", "The magnetic order is undecided, since the lowest states are too close to rank with confidence. DFT often gives a metal weak moments that the real one lacks, so this one's may not be real."]}, "run_times": {"this_property": ["The learned potential PET-OMat, first guess at the structure, which DFT may not use (32 atoms): 10 s on 4 vCPUs (AMD EPYC).", "The learned potential PET-OMat, screening and relaxations of candidate slabs, 3 runs (at most 96 atoms): from 51 s (1 face) to 4.5 min (11 faces) on 16 vCPUs (Intel Xeon), summing to 6.2 min.", "r²SCAN relaxation in a fixed cell, 5 runs (spin-polarised, cell with vacuum): from 56 s (32 atoms, 25 k-points, 6 steps) to 19 min (64 atoms, 15 k-points, 6 steps) on 16 vCPUs, summing to 34 min.", "r²SCAN single point, 8 runs (spin-polarised): from 3.0 min (32 atoms, 64 k-points, cell with vacuum) to 29 min (64 atoms, 32 k-points, cell with vacuum) on 16 vCPUs, summing to 97 min.", "Together these used 37 vCPU-hours.", "These runs were for 5 cuts of its faces together."]}}